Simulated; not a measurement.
{"formula": "CaPd2Au", "space_group": "P4/mmm", "property": "Bader charges", "method": {"name": "r²SCAN, with Bader's analysis of the density", "program": "our DFT code", "known_error": "In our tests on over 100 crystals, our DFT code's and VASP's mean charges of an element differed by 0.01 e in the median, and by about 0.3 e at most, in perchlorates, where our DFT code's match a calculation with all the electrons."}, "notes": ["A Bader charge is not an oxidation state: in a salt it's usually smaller, and in an alloy it also counts how the atoms share the space.", "Our own script averages the atoms' charges, and gives any maximum of the density on a bond between two like atoms of a non-metal or metalloid to those atoms.", "Electrons between the atoms, as in an electride, count as an atom's unless the density has a maximum there.", "The values leave out spin–orbit coupling."], "structure": {"cell": {"a": 4.214, "c": 3.975}, "sites": [["Ca", "1a", 0, 0, 0], ["Pd", "2e", 0, 0.5, 0.5], ["Au", "1c", 0.5, 0.5, 0]], "relaxed_in": "r²SCAN", "starting_structure": "a calculated one from the Open Quantum Materials Database"}, "values": {"mean_charges_e": {"Ca": 1.35, "Pd": -0.39, "Au": -0.57}, "mean_basin_volumes_Å3": {"Ca": 11.4, "Pd": 18.9, "Au": 21.3}}, "ground_state": {"method": "r²SCAN", "program": "our DFT code", "energy_above_hull_meV_per_atom": 8, "magnetic_order": "none"}, "notes_on_the_results": {"notes": ["The remaining notes are on the crystal's structure and ground state.", "The crystal lies 8 meV per atom above another structure of this formula, one built by analogy with a form of SrPd₂Au, in space group R-3m."]}, "run_times": {"this_property": ["Our DFT code, r²SCAN single point with Bader charges (4 atoms, 2,904 k-points): 15 s on 4 vCPUs (AMD EPYC)."]}}